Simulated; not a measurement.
{"formula": "KCdAs", "space_group": "P4/nmm", "property": "phonon spectrum", "method": {"name": "harmonic phonons by finite displacements in r²SCAN+rVV10", "program": "The DFT code for the forces and phonopy 4.13 for the interpolation, with our own scripts for the force constants and sums", "known_error": "In our tests of r²SCAN on insulators without moments, the highest optical frequency at Γ, without any longitudinal shift, was typically 1.3% from the measured one (91 crystals) and the entropy at 298 K 1.2% (62), with nine in ten within about 6 and 4%, but one soft polar mode was 30% too low."}, "notes": ["The force constants are from frozen waves at 6 distinct wavevectors, on a superlattice that is at least 9 Å across.", "The LO–TO splitting is from Born charges and ε∞ found by perturbation theory with r²SCAN.", "The optical frequencies at Γ are without the shift of the longitudinal modes.", "On a superlattice under 10 Å across the displacements may be off by 5% or more, since it has few of the long waves on which they rest.", "The sums over the modes are given whether or not the crystal survives to each temperature, and leave out anharmonicity and thermal expansion.", "An instability between the calculated wavevectors could be missed, as could a weak one to a uniform strain.", "The Debye temperature is that of a Debye spectrum with the same mean frequency, and can lie far from the usual one, which rests on the sound waves.", "The dispersion's lines are in the reciprocal axes of the conventional cell, and run from Γ up to the wave that doubles the primitive cell. A point with * is interpolated, which is least sure for the lowest branches, and can make a real mode imaginary. At ζ = 0 the longitudinal modes have their shift for that direction. On a superlattice under 10 Å across, a low mode with * can be off by half or more, as one was in our test of HfVGe."], "caution": "The crystal's structure or ground state is in some doubt; see the notes after the results.", "values": {"has_imaginary_modes": false, "highest_frequency_cm-1": 190, "optical_frequencies_at_gamma_cm-1": [71, 71, 92, 95, 95, 106, 106, 125, 131, 131, 134, 154, 154, 162, 178], "highest_longitudinal_frequency_at_gamma_cm-1": 190, "frequencies_at_zone_boundary_cm-1": {"Z": [24, 24, 51, 68, 68, 92, 94, 94, 105, 105, 118, 135, 135, 136, 152, 152, 173, 190], "R": [59, 59, 64, 64, 80, 80, 106, 106, 114, 114, 134, 134, 150, 150, 157, 157, 162, 162], "X": [64, 64, 64, 64, 86, 86, 107, 107, 117, 117, 130, 130, 134, 134, 163, 163, 166, 166], "M": [66, 66, 71, 71, 94, 94, 97, 97, 118, 118, 125, 125, 154, 154, 160, 160, 170, 170], "A": [67, 67, 71, 71, 82, 82, 99, 99, 122, 122, 133, 133, 157, 157, 158, 158, 166, 166]}, "dispersion_cm-1": {"(ζ, 0, 0)": {"ζ = 0": [0, 0, 0, 71, 71, 92, 95, 97, 106, 106, 125, 131, 134, 154, 154, 162, 177, 178], "ζ = 1/8*": [16, 20, 34, 71, 80, 89, 97, 98, 103, 106, 130, 130, 134, 152, 154, 161, 176, 177], "ζ = 1/4*": [35, 38, 62, 72, 84, 90, 101, 102, 104, 105, 129, 133, 136, 148, 153, 159, 172, 176], "ζ = 3/8*": [51, 53, 70, 71, 83, 88, 106, 106, 110, 113, 129, 129, 137, 141, 157, 160, 167, 172], "ζ = 1/2": [64, 64, 64, 64, 86, 86, 107, 107, 117, 117, 130, 130, 134, 134, 163, 163, 166, 166]}, "(ζ, ζ, 0)": {"ζ = 0": [0, 0, 0, 71, 71, 92, 95, 97, 106, 106, 125, 131, 134, 154, 154, 162, 177, 178], "ζ = 1/8*": [22, 29, 46, 76, 83, 84, 94, 101, 101, 107, 131, 135, 137, 152, 153, 160, 174, 175], "ζ = 1/4*": [46, 54, 72, 76, 82, 89, 92, 107, 113, 114, 127, 131, 146, 152, 153, 159, 167, 170], "ζ = 3/8*": [61, 66, 69, 76, 90, 90, 93, 108, 118, 119, 122, 132, 152, 152, 155, 157, 168, 170], "ζ = 1/2": [66, 66, 71, 71, 94, 94, 97, 97, 118, 118, 125, 125, 154, 154, 160, 160, 170, 170]}, "(0, 0, ζ)": {"ζ = 0": [0, 0, 0, 71, 71, 92, 95, 95, 106, 106, 131, 131, 134, 147, 154, 154, 162, 190], "ζ = 1/8*": [9, 9, 17, 71, 71, 92, 95, 95, 106, 106, 131, 131, 133, 143, 154, 154, 165, 190], "ζ = 1/4*": [16, 16, 33, 70, 70, 92, 94, 94, 105, 105, 129, 133, 133, 138, 153, 153, 169, 190], "ζ = 3/8*": [22, 22, 46, 68, 68, 92, 94, 94, 105, 105, 121, 134, 134, 137, 153, 153, 172, 190], "ζ = 1/2": [24, 24, 51, 68, 68, 92, 94, 94, 105, 105, 118, 135, 135, 136, 152, 152, 173, 190]}}, "density_of_states": {"bin_width_cm-1": 10, "percent_of_modes": [0, 0, 1, 1, 2, 4, 8, 9, 7, 6, 9, 8, 5, 8, 7, 13, 9, 3, 1]}, "mean_frequency_cm-1": 113, "mean_frequency_by_element_cm-1": {"K": 116, "Cd": 93, "As": 130}, "debye_temperature_of_the_mean_frequency_K": 217, "widest_gap_cm-1": 0, "zero_point_energy_meV_per_atom": 21.1, "vibrational_free_energy_meV_per_atom": {"50 K": 20, "100 K": 14, "200 K": -13, "298 K": -51, "600 K": -213, "1000 K": -487}, "vibrational_entropy_J_per_K_mol_atoms": {"50 K": 6.3, "100 K": 17.4, "200 K": 32.6, "298 K": 42.2, "600 K": 59.4, "1000 K": 72.0}, "isochoric_heat_capacity_J_per_K_mol_atoms": {"50 K": 11.6, "100 K": 19.8, "200 K": 23.5, "298 K": 24.3, "600 K": 24.8, "1000 K": 24.9}, "isochoric_specific_heat_at_298_K_J_per_g_K": 0.321, "mean_on_site_force_constant_N_per_m": {"K": 33, "Cd": 68, "As": 82}, "rms_displacement_along_one_axis_at_298_K_Å": {"K": 0.138, "Cd": 0.119, "As": 0.111}, "rms_displacement_along_one_axis_at_0_K_Å": {"K": 0.063, "Cd": 0.044, "As": 0.046}, "rms_displacement_by_axis_at_298_K_Å": {"K": {"c": 0.135, "perpendicular to c": 0.139}, "Cd": {"c": 0.129, "perpendicular to c": 0.113}, "As": {"c": 0.114, "perpendicular to c": 0.109}}}, "structure": {"origin_choice": 2, "cell": {"a": 4.538, "c": 7.852}, "sites": [["K", "2c", 0.25, 0.25, 0.3506], ["Cd", "2a", 0.75, 0.25, 0], ["As", "2c", 0.25, 0.25, 0.7919]], "relaxed_in": "r²SCAN+rVV10", "starting_structure": "a calculated one from the Materials Project"}, "ground_state": {"method": "r²SCAN+rVV10", "program": "dft", "energy_above_hull_meV_per_atom": 0, "magnetic_order": "none"}, "notes_on_the_results": {"notes": ["The zone's boundary is listed only where a wave doubles the cell. The softest mode there has 58% of its kinetic energy on Cd and 32% on As, and moves the atoms mostly perpendicular to c.", "The spectrum has no gap wider than 6 cm⁻¹.", "The remaining notes are on the crystal's structure and ground state.", "At its size, the gap in r²SCAN+rVV10 is typically 20 to 40% too narrow, by our tests, and can be under half the real one."]}, "run_times": {"this_property": ["r²SCAN+rVV10 single point (6 atoms, 512 k-points): 16 s on 4 vCPUs (AMD EPYC).", "r²SCAN+rVV10 single point, 19 runs: from 17 s (6 atoms, 512 k-points) to 38 s (12 atoms, 256 k-points) on 16 vCPUs (AMD EPYC), summing to 9.0 min.", "r²SCAN DFPT permittivity and Born charges with their ground state (6 atoms, 216 k-points, further k-points of its own for the field's response): 2.0 min on 4 vCPUs (Intel Xeon 6975P-C).", "phonopy, phonon spectrum and thermal properties from given force constants (6 atoms): 2 s on 4 vCPUs (AMD EPYC).", "phonopy, phonon density of states from given force constants (6 atoms): 1 s on 4 vCPUs (AMD EPYC).", "phonopy, phonon dispersion from given force constants (6 atoms): 2 s on 4 vCPUs (AMD EPYC).", "Together these used 2.6 vCPU-hours."]}}